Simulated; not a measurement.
{"step": "SiCl2F* → SiCl2* + F*", "face": "tetragonal MoSi₂(110)", "about": "Part of a network of reactions for the thermal atomic layer deposition of MoSi2 on itself. The slab was cut from the crystal at rev-vdW-DF2's lattice (a = 3.215, c = 7.867 Å), and is 6.8 Å thick, with its lowest 50% of atoms held and Mo and Si outermost. In rev-vdW-DF2 its surface energy is 8% above that of the lowest face that was tried, (112), at chemical potentials midway between those of the film's equilibria with its two neighbouring solids. In rev-vdW-DF2's tests of this slab with Cl, CO and an adatom, a finer k-mesh than the energies' moved an energy of adsorption by up to 0.005 eV (0.2%), a wider cell (where the site was the same) by 0.007 eV (0.3%), and more held layers by 0.04 eV (2.1%), where the percentages are of those energies' mean size. The film is taken to be this form of the crystal, though it may grow in another, or be amorphous.", "method": "Plane-wave PAW DFT in our DFT code. rev-vdW-DF2 made the structures and vibrations, from starts that learned potentials proposed, and r²SCAN+rVV10, optB88-vdW and RPBE are single points on those structures. optB88-vdW is close kin to rev-vdW-DF2, so their agreement shows little, and RPBE has no dispersion, so it binds large fragments too weakly. A star marks what is adsorbed. Each fragment is alone in its cell on a clean face, where a film that grows is crowded and rough. Energies are electronic, with no zero-point energy unless they say so. The slab is Mo28Si56, with its lowest 42 atoms held, in a cell of 1.25 nm² by 25 Å, with a dipole correction. Its k-mesh is 2×2 shifted for structures and 3×3 for energies, which are extrapolated from a Gaussian smearing of 0.2 eV. Each energy had a search for lower electronic states. rev-vdW-DF2's also tested for a magnet, and the other methods have spin only where it found one. Wavenumbers are with the slab held still, so by the reduced mass the stretch of a bond to one of its atoms is too low, by up to about half where that atom is much the lighter. Reactants and products are each at their lowest found, and apart, from runs that aren't among those timed here. Atoms count as bonded within 1.22 times the sum of their covalent radii plus 0.1 Å, and hollows of different stacking aren't told apart.", "search": "The learned potential PET-MAD began 18 scans and 40 guesses with the bonds half made, and refined the lowest, which it also tried at 24 other places. Another learned potential climbed from 32 copies of the lowest tops. DFT tried 4 of the lowest paths, and a lower one may exist. Moves between sites and conformers are taken to be faster than the step. One calculator jumped between all these structures, which is the likely cause of any warning on its trajectory's energy.", "known_errors": ["Against 15 barriers of small molecules on Ru, Rh, Ir and NiAl, derived from measurements (three are those of functionals that match molecular beams, one of them RPBE), the mean absolute error was 0.41 eV (46% of the mean size) in rev-vdW-DF2, 0.50 (55%) in r²SCAN+rVV10, 0.35 (39%) in optB88-vdW and 0.16 (18%) in RPBE. On average rev-vdW-DF2 put the 7 from the gas 0.56 eV (77%) too low, the 5 splittings on the surface 0.29 eV (31%) too low and the 3 recombinations 0.28 eV (22%) too high. In rev-vdW-DF2, 29 differences between them of over 0.2 eV (0.87 on average) were 58% off, and 86% had the right sign. So rev-vdW-DF2 missed our pass mark (0.2 eV and 25%, with differences under 50% off and 85% right in sign). RPBE met it. Trends between faces are barely tested. No measured case had a halogen, a precursor or a large ligand, or was on Mo or a silicide.", "A random 162 steps were searched again on PET-MAD alone, about three times as hard and from another seed. In rev-vdW-DF2 its top was over 0.1 eV lower (about 14% of a typical barrier) in 24, and that much higher in 11. Only 10 of the lower ones were converged saddles that lead to the products, and those were at most 0.5 eV lower.", "As a test of the program alone, VASP made r²SCAN+rVV10 single points on the same structures for 1099 steps of smaller fragments without spin. Its barriers differed from our DFT code's by a mean 0.004 eV (0.6% of their mean size), and by at most 0.03."], "outcome": "In DFT a rough band between a minimum of the reactants and one of the products showed no saddle above both, so the top is the highest minimum on it.", "top_above_the_reactants_eV": {"rev-vdW-DF2": 0.76, "r²SCAN+rVV10": 0.72, "optB88-vdW": 0.67, "RPBE": 0.4, "range": "0.36 eV, 56% of their mean size (0.09 eV without RPBE)"}, "reaction_energy_eV": {"rev-vdW-DF2": 0.56, "r²SCAN+rVV10": 0.43, "optB88-vdW": 0.55, "RPBE": 0.33, "range": "0.23 eV, 49% of their mean size (0.13 eV without RPBE)", "signs": "agree"}, "rates": {"about": "By transition-state theory, at kT/h over the highest in free energy of the top and the two sides, with no tunnelling, diffusion or count of equivalent paths. Where two fragments meet, a constant is per site, and is to be multiplied by both coverages. The adsorbate's atoms vibrate harmonically on a rigid slab, with imaginary modes and those under 50 cm⁻¹ raised to that, which understates the entropy of what is loosely bound.", "°C": [200, 300, 400], "forward": {"rev-vdW-DF2_zero_point_change_to_the_top_eV": 0.0, "rev-vdW-DF2_prefactor_over_the_top_at_300_°C_per_s": "4.6e+13", "log10_rate_constant_per_s": {"rev-vdW-DF2": [5.5, 7.0, 8.1], "r²SCAN+rVV10": [5.9, 7.4, 8.4], "optB88-vdW": [6.5, 7.8, 8.7], "RPBE": [9.3, 10.2, 10.7], "range": [3.8, 3.2, 2.6], "range_without_RPBE": [1.0, 0.8, 0.6]}}, "backward": {"rev-vdW-DF2_zero_point_change_to_the_top_eV": 0.0, "rev-vdW-DF2_prefactor_over_the_top_at_300_°C_per_s": "1.9e+13", "log10_rate_constant_per_s": {"rev-vdW-DF2": [11.1, 11.6, 11.9], "r²SCAN+rVV10": [10.1, 10.7, 11.1], "optB88-vdW": [11.9, 12.2, 12.4], "RPBE": [12.4, 12.6, 12.8], "range": [2.3, 1.9, 1.7], "range_without_RPBE": [1.8, 1.5, 1.3]}}}, "in_rev-vdW-DF2": {"apart": {"SiCl2F*": "Si to 1 Mo and 1 Si; Cl to 1 Mo (×2)", "SiCl2*": "Cl to 1 Mo; Si to 2 Mo and 2 Si", "F*": "F to 1 Mo"}, "along_the_path": {"before": {"eV_against_the_top_on_the_structures_mesh": -0.57, "parting_F1–Si2_Å": 1.62, "bonded": "Si to 1 Mo"}, "top": {"eV_against_the_top_on_the_structures_mesh": 0.0, "parting_F1–Si2_Å": 3.36, "bonded": "F to 1 Si; Si to 1 Mo"}, "after": {"eV_against_the_top_on_the_structures_mesh": 0.0, "parting_F1–Si2_Å": 3.36, "bonded": "F to 1 Si; Si to 1 Mo"}}, "at_the_top": {"bonds_to_the_slab_Å": {"F1–Si(s)": [1.67], "Si2–Mo(s)": [2.37]}, "own_bonds_Å": {"Si2–Cl3": 2.09, "Si2–Cl4": 2.08}, "bader_charge_e": -0.99, "bader_charges_e": {"F1": -0.88, "Si2": 1.35, "Cl3": -0.73, "Cl4": -0.73}, "work_function_eV": {"clean": 4.45, "with_it": 4.94}, "d_band_centre_of_the_bonded_atoms_when_clean_eV": -0.11, "largest_move_of_a_slab_atom_Å": 0.45, "wavenumbers_cm-1": "18 25 35 111 128 135 165 193 244 490 519 551", "structure_Å": "F1 0.00 0.00 2.09; Si2 2.11 2.60 2.21; Cl3 3.81 2.75 3.42; Cl4 0.62 3.32 3.47; Si(s) 0.30 0.02 0.45; Mo(s) 1.99 2.02 -0.09"}}, "notes": ["Another path has a saddle in rev-vdW-DF2, at +0.20 eV from this top."], "run_times": ["a search for a fragment's poses with the learned potential PET-MAD (88 atoms): 649 s on 16 vCPUs (Intel Xeon).", "a search for a step's saddles with the learned potential PET-MAD (88 atoms): 1,000 s on 16 vCPUs (AMD EPYC).", "rev-vdW-DF2 search for a saddle and its ends in our DFT code, with the learned potential PET-MAD choosing the steps, 2 runs (88 atoms): 666 to 2,814 s each on 16 vCPUs (AMD EPYC).", "rev-vdW-DF2 relaxation of a slab in our DFT code (84 atoms): 23 s on 16 vCPUs (AMD EPYC).", "rev-vdW-DF2 single point on a slab in our DFT code, with a search for lower electronic states, 3 runs (84 to 88 atoms): 23 to 315 s each on 16 vCPUs (AMD EPYC).", "r²SCAN+rVV10 single point on a slab in our DFT code, with a search for lower electronic states, 2 runs (84 to 88 atoms): 89 to 106 s each on 16 vCPUs (AMD EPYC).", "optB88-vdW single point on a slab in our DFT code, with a search for lower electronic states, 2 runs (84 to 88 atoms): 32 to 34 s each on 16 vCPUs (AMD EPYC).", "RPBE single point on a slab in our DFT code, with a search for lower electronic states, 2 runs (84 to 88 atoms): 34 to 37 s each on 16 vCPUs (AMD EPYC).", "searches for saddles and their ends with a learned potential, and not DFT (88 atoms): 17 s on one shared H100.", "rev-vdW-DF2 force constants of an adsorbate by finite differences in our DFT code (88 atoms): 278 s on 16 vCPUs (AMD EPYC)."]}